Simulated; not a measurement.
{"formula": "LaMn2AmO6", "space_group": "Pmc2_1", "property": "relaxed structure and formation energy", "method": {"name": "r²SCAN+U (U = 1.7 eV on Mn)", "program": "dft", "known_error": "On oxides and halides with a U in our tests, it missed measured formation enthalpies by 0.03 eV per atom and volumes by 1% on average."}, "notes": ["DFT took every step of the relaxation. No distortion of lower symmetry was looked for, except any that an order of spins or orbitals brings, so the crystal may be unstable against one.", "The values with spin–orbit coupling rest on a further run, with no atom moved and the spins started along c. All the others leave it out. With Pa to Cm we haven't tested the coupling's effect on the formation energy against measurement, and it can differ much between functionals and between programs.", "The hull is built from a list of measured and predicted phases of these elements, in the same method. Most of those were relaxed by a learned potential and then loosely by DFT, which in a few left the potential's cell as it was.", "The energies of the metals with a U, and of O₂, F₂ and Cl₂, each have a shift that is fitted to measured formation enthalpies.", "The density takes Am's mass number as 243.", "A label such as O1 counts that element's sites, in the structure's order.", "Nearly all the compounds of Am from which the hull is built are copies of like elements' compounds, so a missing competing phase is likelier than usual.", "A partly filled 5f shell has several states in r²SCAN, and a calculation can end in one that is up to 0.1 eV per atom above the lowest, with another gap and another ranking of the magnetic orders. In our tests against measurement, r²SCAN bound trivalent americium too weakly, by about 0.8 eV for each Am atom, and tetravalent by 0.4. So it can make americium divalent where it really isn't.", "The moments on americium are the spins alone, without the orbital moment. In trivalent americium, the usual kind, the orbital moment cancels the spin, so americium may really have no moment.", "Americium has no stable isotope, so this crystal is radioactive.", "With spin–orbit coupling a gap in r²SCAN+U is usually too narrow, so it needn't be nearer the real one than the gap without.", "r²SCAN+U can choose the wrong magnetic order, or give one to a crystal that really has none."], "caution": "Some of these results are doubtful; see the notes after them.", "structure": {"cell": {"a": 7.644, "b": 5.471, "c": 5.82}, "sites": [["La", "2a", 0, 0.2398, 0], ["Mn", "4c", 0.2535, 0.2496, 0.4409], ["Am", "2b", 0.5, 0.2576, 0.878], ["O", "2a", 0, 0.3254, 0.4249], ["O", "2b", 0.5, 0.161, 0.4665], ["O", "4c", 0.2142, 0.037, 0.7582], ["O", "4c", 0.2948, 0.4624, 0.1213]], "relaxed_in": "r²SCAN+U (U = 1.7 eV on Mn)", "before_relaxation": {"source": "a guess, made by putting other elements into another crystal's structure, with its cell estimated from like compounds, by learned potentials and a fit to DFT's volumes", "left_out_as_compressed": true, "compared_with": "the relaxed cell, which is over 3% larger"}}, "values": {"formation_energy_eV_per_atom": -2.856, "energy_above_hull_meV_per_atom": 13, "band_gap_eV": 0.12, "gap_is_direct": false, "least_direct_gap_eV": 0.16, "density_g_per_cm3": 8.02, "volume_Å3_per_atom": 12.17, "magnetic_order": "ferrimagnetic", "kind_of_order_is_decided_in_this_method": true, "net_moment_μB_per_formula_unit": 2.0, "formation_energy_with_spin_orbit_eV_per_atom": -2.873, "band_gap_with_spin_orbit_eV": 0.0, "dimensions_of_bonding": 3, "is_polar": true, "nearest_neighbours_Å": {"Mn–O": 1.92, "Am–O": 2.35, "La–O": 2.42}, "neighbours": {"La": "8 O at 2.42 to 2.69 Å [1 more O at 3.12 Å]", "Mn": "6 O at 1.92 to 2.22 Å [MnO₆ octahedron, uneven bonds, angles 86 to 93°]", "Am": "8 O at 2.35 to 2.65 Å [1 more O at 3.22 Å]", "O1": "2 Mn at 1.98 Å (155° apart) and 2 La at 2.42 and 2.52 Å", "O2": "2 Mn at 1.95 Å (150° apart) and 2 Am at 2.35 and 2.45 Å", "O3": "2 Mn at 1.92 and 2.20 Å (151° apart), 2 La at 2.43 and 2.69 Å and 1 Am at 2.59 Å", "O4": "2 Mn at 1.92 and 2.22 Å, 2 Am at 2.39 and 2.65 Å and 1 La at 2.66 Å"}, "shortest_distances_of_other_pairs_Å": {"Mn–Am": 3.17, "La–Mn": 3.22, "Mn–Mn": 3.77, "La–Am": 3.89, "La–La": 3.92, "Am–Am": 3.94}, "lowest_mixture_of_other_formulas": [{"formula": "LaMnO3", "space_group": "Pnma", "share_of_atoms": 0.5, "formation_energy_eV_per_atom": -3.01, "structure_is_from": "the Materials Project"}, {"formula": "Am9O16", "space_group": "P-1", "share_of_atoms": 0.278, "formation_energy_eV_per_atom": -3.286, "structure_is_by_analogy": true}, {"formula": "Mn3O4", "space_group": "I4_1/amd", "share_of_atoms": 0.156, "formation_energy_eV_per_atom": -2.061}, {"formula": "MnO", "space_group": "Fm-3m", "share_of_atoms": 0.067, "formation_energy_eV_per_atom": -1.97, "structure_is_from": "the Materials Project"}], "energy_above_that_mixture_meV_per_atom": 13}, "notes_on_the_results": {"notes": ["Through its 8 O, La shares faces with 2 Mn, edges with 2 La, 4 Mn and 2 Am, and corners with 2 La, 2 Mn and 4 Am. Through its 6 O, Mn shares faces with 1 La and 1 Am, edges with 2 La and 2 Am, and corners with 1 La, 6 Mn (Mn–O–Mn 150 to 155°) and 1 Am. Through its 8 O, Am shares faces with 2 Mn, edges with 2 La, 4 Mn and 2 Am, and corners with 4 La, 2 Mn and 2 Am.", "The formation energy is relative to double hcp La, Mn's fitted energy, distorted double hcp Am (antiferromagnetic in r²SCAN, unlike the real metal) and O₂'s fitted energy.", "Another structure of this formula, one built by analogy with a form of LaCeMn₂O₆, in space group Imm2, lies 14 meV per atom above the crystal.", "The relaxed crystal is itself among the listed phases, one built by analogy with a form of LaNdMn₂O₆.", "Occupations of the d shells' natural orbitals, out of 1 for each spin, with U = 1.7 eV on Mn: Mn, majority 1.00, 0.99 × 2, 0.96, 0.51 and minority 0.24, 0.14, 0.10, 0.08, 0.06.", "The electrons with a U may settle in several states, and this is the lowest that a search found in this cell.", "The band gap runs from the top of the valence bands at a point near k = (0, 0.17, 0) in the minority spin to the bottom of the conduction bands at Γ in the other. At their nearest, the two edges' k-points lie 0.19 Å⁻¹ apart. The least direct gap within one spin lies at Γ. r²SCAN puts the filled 5f levels of americium too high and the empty ones too low, so the real gap may be much wider than r²SCAN's, as it was by 1.5 to 2 eV in our tests of three dioxides. Here k is in the reciprocal axes of the conventional cell.", "With spin–orbit coupling it has no gap, as the valence and conduction bands, of both spins together, touch."]}, "run_times": {"relaxation_and_ground_state": ["r²SCAN+U single point, 8 runs (20 atoms, spin-polarised): from 72 s (24 k-points, light settings) to 3.0 min (90 k-points, light settings) on 4 vCPUs (Intel Xeon), summing to 17 min.", "r²SCAN+U single point, 29 runs (spin-polarised): from 13 s (20 atoms, 72 k-points, light settings) to 4.5 min (40 atoms, 196 k-points) on 16 vCPUs, summing to 35 min.", "r²SCAN+U search for the lowest filling of the orbitals, 2 runs (20 atoms, 18 k-points, spin-polarised, light settings): 75 s to 2.5 min each on 4 vCPUs (Intel Xeon).", "r²SCAN+U relaxation, 6 runs (spin-polarised): from 3.8 min (20 atoms, 72 k-points, 10 steps) to 18 min (40 atoms, 36 k-points, 10 steps) on 16 vCPUs, summing to 57 min.", "r²SCAN+U single point with band energies, 3 runs (20 atoms, spin-polarised): from 70 s (72 k-points, bands at 21 k-points) to 3.9 min (392 k-points, bands at 119 k-points) on 16 vCPUs (Intel Xeon), summing to 8.3 min.", "r²SCAN+U+SOC single point with band energies (20 atoms, 72 k-points, bands at 21 k-points): 4.8 min on 16 vCPUs (Intel Xeon).", "Together these used 29 vCPU-hours."]}}